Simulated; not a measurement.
{"formula": "MgZnCo4S8", "space_group": "F-43m", "property": "dielectric response", "method": {"name": "r²SCAN perturbation theory, at 0 K", "program": "dft", "known_error": "In our tests against measurements, in r²SCAN, electronic permittivities over 5, in transition metals' compounds, were typically 16% too high (12 crystals), and static ones under 20 in those compounds were 13% off (10, mostly measured at room temperature)."}, "notes": ["In our tests on crystals that have gaps under 1.5 eV and no Pb or Bi, the electronic permittivity was up to 40% off.", "The indices and the reflectance, at normal incidence, hold well below the gap and above the vibrations, and the polarisability is by Clausius and Mossotti's relation.", "Tensors have x along a and y in the plane of a and b, and a Born tensor is that of the atom at its site's listed position, with a row for each direction of the field. An element's sites are numbered in the structure's order.", "The listed frequencies are harmonic, at Γ and transverse, with each degenerate set given once. Stability away from Γ wasn't calculated.", "The static permittivity is for a cell that keeps its shape, so it leaves out any part from a piezoelectric strain."], "caution": "Some of these results are doubtful; see the notes after them.", "structure": {"cell": {"a": 9.672}, "sites": [["Mg", "4a", 0, 0, 0], ["Zn", "4c", 0.25, 0.25, 0.25], ["Co", "16e", 0.6254, 0.6254, 0.6254], ["S", "16e", 0.3898, 0.3898, 0.3898], ["S", "16e", 0.8576, 0.8576, 0.8576]], "relaxed_in": "r²SCAN", "starting_structure": "a calculated one from the Materials Project"}, "values": {"static_permittivity": 12.4, "electronic_permittivity": 11.3, "ionic_permittivity": 1.06, "refractive_index": 3.37, "principal_refractive_indices": [3.368, 3.368, 3.368], "birefringence": 0.0, "reflectance_below_the_gap": 0.294, "electronic_polarisability_Å3_per_formula_unit": 41.9, "static_permittivity_tensor": [[12.4, 0, 0], [0, 12.4, 0], [0, 0, 12.4]], "electronic_permittivity_tensor": [[11.3, 0, 0], [0, 11.3, 0], [0, 0, 11.3]], "born_charges_e": [{"site": "Mg", "mean": 1.99}, {"site": "Zn", "mean": 1.64}, {"site": "Co", "mean": 0.53, "tensor": [[0.53, 0.56, 0.56], [0.56, 0.53, 0.56], [0.56, 0.56, 0.53]]}, {"site": "S1", "mean": -0.7, "tensor": [[-0.7, 0.09, 0.09], [0.09, -0.7, 0.09], [0.09, 0.09, -0.7]]}, {"site": "S2", "mean": -0.74, "tensor": [[-0.74, 0.11, 0.11], [0.11, -0.74, 0.11], [0.11, 0.11, -0.74]]}], "infrared_active_frequencies_cm-1": [136, 191, 280, 326, 360, 372, 429], "permittivity_that_each_adds": [0.2, 0.26, 0.21, 0.02, 0.12, 0.12, 0.13], "other_optical_frequencies_cm-1": [157, 254, 262, 282, 315, 332, 342, 383, 422], "highest_polar_longitudinal_frequency_cm-1": 431}, "ground_state": {"method": "r²SCAN", "program": "dft", "energy_above_hull_meV_per_atom": 40, "magnetic_order": "none"}, "notes_on_the_results": {"notes": ["The k-mesh may be coarse for the vibrations. It wasn't refined further, since a small error in their forces would change the static permittivity by under 4%.", "The least direct gap is only 1.26 eV in r²SCAN, whose gaps are usually too narrow, so the electronic permittivity and the figures that grow with it may be too large. In our tests r²SCAN's ε∞ was 7% above measurement in GaAs, but 29% in Cu₂O, whose band edge has d states.", "Of the 1.06 that the ions add to the mean permittivity, 0.26 comes from the vibration at 191 cm⁻¹ (kinetic energy 42% Mg, 37% S and 21% Co), 0.21 from that at 280 cm⁻¹ (54% Co, 26% S and 12% Mg) and 0.20 from that at 136 cm⁻¹ (75% Zn and 15% S). The polar vibrations' mean frequency, weighted by what each adds and taken over inverse squares, is 212 cm⁻¹.", "The lowest optical vibration's kinetic energy is 75% Zn and 15% S, and the highest one's 63% S and 31% Mg.", "The remaining notes are on the crystal's structure and ground state.", "At its size, the gap in r²SCAN is typically 20 to 40% too narrow, by our tests, and can be under half the real one."]}, "run_times": {"this_property": ["r²SCAN DFPT Γ-point phonons, permittivity and Born charges with their ground state (14 atoms, 5×5×5 k-mesh, further k-points of its own for the field's response): 55 s on 16 vCPUs (Intel Xeon)."]}}